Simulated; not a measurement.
{"film": "amorphous ZnSnO₃", "guest": "Li", "charge": "+1", "method": "Plane-wave PAW DFT in our DFT code, at Γ, in fixed periodic cells with one added atom of the guest. Many starts were proposed by a learned potential, and r²SCAN found every structure here, with a cutoff of 330 eV, coarse grids and a held total spin. Energies are single points at those structures, with a free spin and the program's search for lower electronic states, in r²SCAN, r²SCAN+rVV10 and PBEsol at 570 eV, and in HSE06 and DD-PBE0 at 510 eV. (The cutoffs are smooth, and the program's warnings quote their upper ends, 10% higher.) Another method may prefer another site, spin or path than r²SCAN's. DD-PBE0 is PBE0 with 1/ε∞ of exact exchange, here 0.24. A full shell with a wide gap was tested for a magnetic state only in r²SCAN. There is no spin–orbit coupling, and no thermal or zero-point term. A cell's highest filled and lowest empty Kohn–Sham levels are given where they lie at the guest, shifted for its images, which can put them outside the gap.", "cells": "The film is modelled by 6 periodic cells, with no surface, which were chosen from 8 for a low energy and a wide gap. First the learned potential PET-MAD-S 1.6 quenched them from the melt at a median rate of about 60 K/ps, with springs to keep hot anions from pairing. r²SCAN, in an earlier build of our DFT code, then aged each by keeping whichever of over 100 local disturbances lowered it, and r²SCAN+rVV10 relaxed it to zero stress. This record uses 2 of them.", "check_against_measurements": "This film and charge haven't been checked. In the method's main check, which it missed, singly charged ions' barriers in SiO₂ and As₂Se₃ were about a quarter too low. Six looser comparisons were from 56% too low to 31% too high, and four disputed or doubtful measurements were missed by factors of 2 to 9.", "known_errors": "Cells' barriers scatter by a median 21% of their mean. A missed chain leaves a barrier too high, and a missed site too low. Searched twice as hard from another seed, 11 barriers under 2.8 eV moved by a mean of 7% (37% at worst). Higher ones are usually too high: 11 moved by a mean of 12% (39% at worst), mostly downwards. The RPA, at r²SCAN's structures, differed from 113 full shells' barriers by a mean of 4%, and VASP's r²SCAN from 14 barriers by 1%. In cells four times as large, 9 barriers at charge +1 moved by a mean of 1.4%, and 3 other saddles weren't found again. Real films have rarer and deeper traps, and other defects, than a few small cells do.", "film_alone": {"atoms_in_a_cell": {"O": 63, "Sn": 21, "Zn": 21}, "density_g_per_cm3": 6.42, "r²SCAN_permittivity_at_Γ_as_a_median_of_three_cells": {"static": 15.03, "optical": 4.12}, "gap_at_Γ_eV": {"r²SCAN": 1.27, "r²SCAN+rVV10": 1.23, "PBEsol": 0.72, "HSE06": 2.41, "DD-PBE0": 3.04}}, "definitions": "A cell's barrier is the highest top on the lowest chain of hops found that takes the guest from its lowest site to a site at least 10 Å away, and counts from the lowest site. The search, in r²SCAN, pulled the guest from the low sites in many directions, ran elastic bands between some of them, converged the saddles that mattered, and relaxed to both sides of each. The other methods were run only at the first site and r²SCAN's one or two highest tops, so they can miss their own highest. It's that atom's own barrier, with no field and no other defect. The charge is the whole cell's, and the barrier has no correction for its images. The film's strain energy is that of its atoms as they stand, with the guest taken away, over the untouched film. Its lasting change compares the last site with the first, each emptied and relaxed. Two of the film's atoms count as bonded up to 0.33 Å over their covalent radii's sum, unless both are Si, Ge, B or P and they share two or more N, O or C neighbours. A bond is listed as broken or made only if their distance also changes by over 0.5 Å, and a metal's contacts with metals, Si or Ge aren't listed.", "this_charge's_mean_energy_over_the_stablest_at_mid-gap_eV": {"r²SCAN": 0.0, "HSE06": 0.0}, "mean_barrier_eV": {"r²SCAN": 1.55, "r²SCAN+rVV10": 1.55, "PBEsol": 1.43, "HSE06": 1.58, "DD-PBE0": 1.58}, "methods_spread_percent_of_r²SCAN's": 10, "methods_agree_on_the_cells'_order": true, "rates": {"about": "log₁₀ of the rate a second of such a move, from each method's mean barrier, with an assumed prefactor of 10¹³ a second, no field, and the film and the charge unchanged. An error of 0.2 eV is 1.5 powers of ten at 400 °C.", "100 °C": {"r²SCAN": -7.9, "r²SCAN+rVV10": -7.9, "PBEsol": -6.3, "HSE06": -8.3, "DD-PBE0": -8.3, "r²SCAN's_slowest_and_fastest_cells": [-8.7, -7.1]}, "400 °C": {"r²SCAN": 1.4, "r²SCAN+rVV10": 1.4, "PBEsol": 2.3, "HSE06": 1.2, "DD-PBE0": 1.2, "r²SCAN's_slowest_and_fastest_cells": [1.0, 1.9]}}, "by_cell": {"cell 1": {"search": "222 pulls and 18 bands met 62 sites and 26 converged saddles, in 6,032 force calls, of which the last 3,735 gained little or nothing.", "barrier_eV": {"r²SCAN": 1.61, "r²SCAN+rVV10": 1.61, "PBEsol": 1.48, "HSE06": 1.64, "DD-PBE0": 1.64}, "r²SCAN": {"lowest_site": {"film's_bonds_changed": "none", "neighbours_Å": "O 1.92, O 1.97, O 2.10, O 2.13, O 2.48, O 2.53", "guest's_Bader_charge_e": 0.9, "cell's_moment_μB": 0, "film's_strain_energy_eV": 0.68, "atoms_within_3.6_Å_of_the_guest_xyz": "O -1.66 0.35 0.90; O 1.63 0.99 0.50; O -0.40 -1.96 0.62; O 1.03 -0.98 -1.59; O -0.68 1.94 -1.38; O -1.75 -0.69 -1.69; Sn -2.38 -1.50 0.04; Sn 2.68 0.11 -1.06; O 2.50 -1.43 0.50; Sn -1.81 2.31 0.33; Sn 1.09 -2.78 -0.38; O 0.49 -0.34 3.02; Sn 2.28 0.11 2.28; Sn -0.33 -1.36 -3.04; Zn -0.47 -2.14 2.64; Zn 1.73 2.89 1.07; O -0.18 3.34 1.15; Zn -2.32 0.31 2.71"}, "highest_top": {"distance_from_the_lowest_site_Å": 7.5, "film's_bonds_changed_since_then": {"made": {"Zn–O": 2}}, "neighbours_Å": "O 1.76, O 1.77, O 1.94, Zn 2.31, Zn 2.31, Zn 2.90", "guest's_Bader_charge_e": 0.88, "cell's_moment_μB": 0, "film's_strain_energy_eV": 1.29, "atoms_within_3.6_Å_of_the_guest_xyz": "O -1.08 -0.80 -1.14; O 1.02 -0.42 1.39; O 0.95 1.15 -1.25; Zn -1.00 1.40 -1.55; Zn 2.23 0.60 0.16; O -2.23 -0.53 1.45; Sn -1.85 -2.00 0.21; O -2.00 2.06 0.04; Zn -1.75 1.38 1.85; Zn 1.22 0.91 2.80; O -0.05 2.30 2.33; O 2.83 -0.89 -1.54; Zn -1.09 -1.02 -3.01; Sn 1.08 -2.27 2.23; O -0.59 -3.08 1.33; Sn 2.08 0.58 -2.84; O 2.39 2.55 0.77"}, "hops": [{"top_eV": 1.04, "neighbours_at_the_top_Å": "O 1.87, O 1.89, O 2.04, O 2.41", "next_site_eV": 0.47, "neighbours_there_Å": "O 1.87, O 1.90, O 1.94, O 2.02", "guest_moves_Å": 5.1, "film's_largest_move_Å": 0.8, "lesser_sites_passed": 2}, {"top_eV": 1.61, "neighbours_at_the_top_Å": "O 1.76, O 1.77, O 1.94, Zn 2.31, Zn 2.31, Zn 2.90", "next_site_eV": 0.96, "neighbours_there_Å": "O 1.90, O 2.06, O 2.19, O 2.34, Zn 2.54, Zn 2.63, Zn 2.71, Zn 2.72", "guest_moves_Å": 5.6, "film's_largest_move_Å": 0.9, "lesser_sites_passed": 5}], "film's_bonds_changed_at_the_end": {"broken": {"Zn–O": 1}, "made": {"Zn–O": 2}}, "lasting_change_in_the_film_eV": 0.0}}, "cell 2": {"search": "196 pulls and 19 bands met 68 sites and 15 converged saddles, in 6,640 force calls, of which the last 3,974 gained little or nothing.", "barrier_eV": {"r²SCAN": 1.49, "r²SCAN+rVV10": 1.49, "PBEsol": 1.38, "HSE06": 1.51, "DD-PBE0": 1.51}, "r²SCAN": {"lowest_site": {"film's_bonds_changed": "none", "neighbours_Å": "O 1.90, O 1.95, O 2.01", "guest's_Bader_charge_e": 0.91, "cell's_moment_μB": 0, "film's_strain_energy_eV": 0.6, "atoms_within_3.6_Å_of_the_guest_xyz": "O -1.54 -0.89 0.66; O 0.28 1.74 -0.82; O 1.21 0.59 1.50; O 1.46 -2.10 0.97; O -1.79 -0.01 -2.09; Sn 2.18 1.76 0.15; Zn -0.39 -2.61 0.97; O -1.64 1.90 1.61; Zn -0.34 1.07 2.78; O 2.86 0.15 -1.13; O -0.81 -2.81 -0.96; Zn -1.12 2.91 0.01; Sn -2.45 -1.64 -1.05; Sn -2.97 0.45 1.34; Sn 1.89 -0.90 2.70; O -0.12 -0.71 3.40"}, "highest_top": {"distance_from_the_lowest_site_Å": 2.5, "film's_bonds_changed_since_then": {"broken": {"Zn–O": 1}}, "neighbours_Å": "O 1.78, O 1.78, Zn 2.36, O 2.36", "guest's_Bader_charge_e": 0.89, "cell's_moment_μB": 0, "film's_strain_energy_eV": 1.32, "atoms_within_3.6_Å_of_the_guest_xyz": "O -1.10 0.38 -1.34; O 0.51 0.77 1.52; Zn 0.35 -1.84 -1.43; O 1.94 -0.86 -1.04; Zn 0.27 2.54 0.72; O 1.79 1.92 -0.45; O -1.13 -2.46 -0.30; Sn 2.57 0.52 0.73; Zn -2.59 -1.15 -0.04; O 2.09 -1.20 1.60; O -2.74 0.60 0.78; Sn -2.43 1.82 -0.72; O -0.72 -1.88 2.42; Sn 0.76 -0.66 3.02; O -1.12 3.29 -0.42; O -0.33 -1.58 -3.17"}, "hops": [{"top_eV": 1.49, "neighbours_at_the_top_Å": "O 1.78, O 1.78, Zn 2.36, O 2.36", "next_site_eV": 0.6, "neighbours_there_Å": "O 1.84, O 1.95, O 1.98, O 2.21, Zn 2.45, Zn 2.66", "guest_moves_Å": 3.9, "film's_largest_move_Å": 0.7}, {"top_eV": 1.15, "neighbours_at_the_top_Å": "O 1.86, O 1.96, O 2.00, Zn 2.27, O 2.48, Zn 2.54, Zn 2.75", "next_site_eV": 0.54, "neighbours_there_Å": "O 1.76, O 1.86, O 2.09, O 2.22, O 2.27, Zn 2.58", "guest_moves_Å": 3.3, "film's_largest_move_Å": 1.0, "lesser_sites_passed": 3}, {"top_eV": 1.26, "neighbours_at_the_top_Å": "O 1.85, O 1.90, O 2.09, Zn 2.65", "next_site_eV": 0.77, "neighbours_there_Å": "O 1.82, O 1.88, O 1.88", "guest_moves_Å": 4.4, "film's_largest_move_Å": 1.4, "lesser_sites_passed": 2}, {"top_eV": 1.33, "neighbours_at_the_top_Å": "O 1.75, O 1.76, O 1.90", "next_site_eV": 1.11, "neighbours_there_Å": "O 1.75, O 1.90, O 1.93, O 1.97", "guest_moves_Å": 1.9, "film's_largest_move_Å": 0.7, "lesser_sites_passed": 1}, {"top_eV": 1.32, "neighbours_at_the_top_Å": "O 1.79, O 1.85, O 1.94, Zn 2.29, Zn 2.46", "next_site_eV": 1.12, "neighbours_there_Å": "O 1.94, O 2.09, O 2.11, O 2.13, O 2.18, Zn 2.36, Zn 2.38, Zn 2.43", "guest_moves_Å": 2.6, "film's_largest_move_Å": 1.3, "lesser_sites_passed": 1}], "film's_bonds_changed_at_the_end": {"broken": {"Sn–O": 1, "Zn–O": 1}, "made": {"Sn–O": 1, "Zn–O": 1}}, "lasting_change_in_the_film_eV": 0.0}}}, "doubts": ["Some of these results are doubtful; see the notes after them."], "notes_on_the_results": {"doubts": ["In cell 1 a clearly lower chain goes 9.5 Å, so the barrier depends much on the distance that is asked."]}, "run_times": ["further relaxations at one charge, in r²SCAN at the searches' cutoff, in our DFT code, 2 runs (106 atoms): 1,092 to 1,733 s each on 8 vCPUs (AMD EPYC, AMD EPYC 9755).", "a stretch of the search for hops, in r²SCAN at the searches' cutoff, in our DFT code, 4 runs (106 atoms): 1,583 to 7,385 s each on 16 vCPUs (AMD EPYC, AMD EPYC 9755, Intel Xeon).", "bands that could complete a lower chain, in r²SCAN at the searches' cutoff, in our DFT code, 2 runs (106 atoms): 39 to 42 s each on one H100.", "single points in r²SCAN, with the search for lower states, in our DFT code, 6 runs (105 to 106 atoms): 145 to 1,266 s each on 8 vCPUs (Intel Xeon).", "single points in r²SCAN, then r²SCAN+rVV10, then PBEsol, with the search for lower states, in our DFT code, 5 runs (106 atoms): 98 to 227 s each on 8 vCPUs (AMD EPYC, Intel Xeon).", "single points in HSE06, then DD-PBE0, with the search for lower states, in our DFT code, 5 runs (106 atoms): 28 to 36 s each on one H100.", "relaxations of the film with the guest taken out, in r²SCAN at the searches' cutoff, in our DFT code, 2 runs (105 atoms): 148 to 521 s each on 4 vCPUs (AMD EPYC, Intel Xeon)."]}